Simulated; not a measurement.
{"formula": "TlPaVO5", "space_group": "C2/c", "property": "band gap", "method": {"name": "HSE06, without phonons or spin–orbit coupling, but for the values that name the coupling", "program": "dft", "known_error": "In our tests on seven magnetic oxides of Ti or V, HSE06's gap was 0.9 to 2.2 eV wider than the measured one."}, "notes": ["The least direct gap is taken within one spin.", "HSE06's band edges were sought on its k-mesh, at points where the ground state's bands lie at or near their edges, and where its own levels pointed to a narrower gap. So a place that symmetry doesn't fix is usually taken from those bands, and is only rough.", "HSE06 can hold up moments and open a false gap in a compound that is really a metal, as many with one d electron or a mixed valence are.", "That is with the moments along c, and is only an estimate, since a magnet's band edges may be other states in the two methods.", "Coordinates of k are in the reciprocal axes of the conventional cell.", "The remaining notes are on the crystal's structure and ground state.", "Few compounds of Pa have been made, so a missing competing phase is likelier than usual.", "r²SCAN can choose the wrong magnetic order, or give one to a crystal that really has none."], "values": {"band_gap_eV": 2.22, "gap_type": "indirect", "valence_top_at": "Γ", "conduction_bottom_at": "near k = (0.17, 1, −0.29)", "least_direct_gap_eV": 2.29, "least_direct_gap_at": "zone-boundary point k = (0, 1, 0)", "band_gap_with_spin_orbit_eV": 2.21, "sizes_of_the_largest_moments_within_atomic_spheres_μB": {"V": 0.71}}, "structure": {"cell": {"a": 7.661, "b": 10.018, "c": 8.05, "beta": 117.5}, "sites": [["Tl", "4e", 0, 0.3322, 0.25], ["Pa", "4a", 0, 0, 0], ["V", "4e", 0, 0.6891, 0.25], ["O", "4e", 0, 0.0686, 0.25], ["O", "8f", 0.0815, 0.2024, 0.6218], ["O", "8f", 0.196, 0.4214, 0.8868]], "relaxed_in": "r²SCAN", "starting_structure": "a calculated one from the Alexandria database"}, "ground_state": {"method": "r²SCAN", "program": "dft", "energy_above_hull_meV_per_atom": 90, "band_gap_eV": 0.3, "band_gap_with_spin_orbit_eV": 0.29, "magnetic_order": "ferromagnetic"}, "notes_on_the_results": {"notes": ["Both edges belong to the majority spin.", "The gap with spin–orbit coupling is HSE06's, less the 0.01 eV that the coupling takes from the gap in r²SCAN on this structure.", "The coupling changes the ground state's gap by at most a third, and on average narrows its direct gaps by under a third of the least one, so the bands are taken not to be inverted by it."]}, "run_times": {"this_property": ["HSE06 single point with band energies, 2 runs (16 atoms, 30 k-points, spin-polarised): 5.6 min (bands at 5 k-points) and 9.7 min (bands at 7 k-points) on 16 vCPUs."]}}